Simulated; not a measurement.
{"formula": "TlNiAsO4", "space_group": "R-3", "property": "band gap", "method": {"name": "HSE06, without phonons or spin–orbit coupling, but for the values that name the coupling", "program": "dft", "known_error": "In our tests on 44 magnetic insulators of 3d metals, HSE06 missed the measured gap, mostly an edge of absorption, by 0.7 eV on average, and was usually too wide."}, "notes": ["Whether the gap is direct is judged in the zone of the magnetic cell, which is twice as large as the crystal's primitive cell and folds its bands.", "Excitations within a partly filled d shell can absorb light far below this gap.", "That is with the moments along c, and is only an estimate, since a magnet's band edges may be other states in the two methods.", "The remaining notes are on the crystal's structure and ground state.", "r²SCAN+U can choose the wrong magnetic order, or give one to a crystal that really has none."], "caution": "The crystal's structure or ground state is in some doubt; see the notes after the results.", "structure": {"cell": {"a": 4.988, "c": 30.207}, "sites": [["Tl", "6c", 0, 0, 0.2115], ["Ni", "6c", 0, 0, 0.3346], ["As", "6c", 0, 0, 0.0574], ["O", "6c", 0, 0, 0.1128], ["O", "18f", 0.0048, 0.344, 0.6271]], "relaxed_in": "r²SCAN+U (U = 2.4 eV on Ni)", "starting_structure": "a calculated one from the Open Quantum Materials Database"}, "values": {"band_gap_eV": 4.5, "gap_type": "indirect, but nearly direct", "least_direct_gap_eV": 4.53, "band_gap_with_spin_orbit_eV": 4.39, "sizes_of_the_largest_moments_within_atomic_spheres_μB": {"Ni": 1.73}}, "ground_state": {"method": "r²SCAN+U", "program": "dft", "energy_above_hull_meV_per_atom": 0, "band_gap_eV": 3.68, "band_gap_with_spin_orbit_eV": 3.56, "magnetic_order": "antiferromagnetic"}, "notes_on_the_results": {"notes": ["The gap with spin–orbit coupling is HSE06's, less the 0.11 eV that the coupling takes from the gap in r²SCAN+U on this structure.", "The remaining notes are on the crystal's structure and ground state.", "The ground state's band edges weren't searched for again with spin–orbit coupling, so its gap with that may be too wide."]}, "run_times": {"this_property": ["HSE06 single point with band energies (28 atoms, 16 k-points, bands at 5 k-points, spin-polarised): 2.4 min on 16 vCPUs (Intel Xeon)."]}}